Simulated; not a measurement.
{"formula": "Y6AlTe5", "space_group": "C2/m", "property": "plasma frequency and Fermi velocity", "method": {"name": "r²SCAN+rVV10", "program": "The DFT code and BoltzTraP2 26.3.1", "known_error": "In our tests on 28 metals, its plasma frequencies missed the measured ones by 13% in the median and were mostly too high, most of all in the magnets Fe and FeSn, at 1.7 and 2.6 times the measured."}, "notes": ["BoltzTraP2 interpolated the bands from 1241 irreducible k-points. The sums over the Fermi surface are at 300 K, without spin–orbit coupling. The plasma frequency is Drude's, unscreened. All electrons are taken to have one mean free path λ, which isn't calculated. Correlations that make electrons heavier are left out."], "structure": {"cell": {"a": 7.528, "b": 12.995, "c": 7.525, "beta": 109.33}, "sites": [["Y", "4i", 0.2311, 0, 0.7598], ["Y", "8j", 0.2342, 0.1567, 0.2351], ["Al", "2a", 0, 0, 0], ["Te", "2d", 0, 0.5, 0.5], ["Te", "4g", 0, 0.3352, 0], ["Te", "4h", 0, 0.1744, 0.5]], "relaxed_in": "r²SCAN+rVV10", "starting_structure": "a calculated one from the Alexandria database"}, "values": {"plasma_frequency_eV": 3.61, "rms_fermi_velocity_1e5_m_per_s": 5.8, "resistivity_times_mean_free_path_1e-16_ohm_m2": 22.6, "lowest_plasma_frequency_eV": 3.44, "highest_plasma_frequency_eV": 3.71, "resistivity_times_mean_free_path_along_best_axis_1e-16_ohm_m2": 20.9, "resistivity_times_mean_free_path_along_worst_axis_1e-16_ohm_m2": 25.1}, "ground_state": {"method": "r²SCAN+rVV10", "program": "dft", "energy_above_hull_meV_per_atom": 0, "magnetic_order": "none"}, "notes_on_the_results": {"notes": ["The plasma frequency is 3.71 eV along b, 3.67 at 7° from [101] and 3.44 at 7° from [10−1], with a root mean square of 3.61. On their own k-mesh, these sums have 0.43 states per eV and atom at the Fermi level.", "The resistivity times λ is 20.9 × 10⁻¹⁶ Ω m² along b, 22.2 at 10° from [101] and 25.1 at 10° from [10−1], with a harmonic mean of 22.6."]}, "run_times": {"this_property": ["r²SCAN+rVV10 single point with band energies, 7 runs (12 atoms, 135 k-points): from 13 s (bands at 68 k-points) to 58 s (bands at 1,241 k-points) on 16 vCPUs (AMD EPYC), summing to 3.4 min.", "BoltzTraP2, band interpolation and Boltzmann transport, 4 runs (12 atoms, 5 bands): from 4 s (68 irreducible k-points) to 8 s (1,241 irreducible k-points) on 4 vCPUs (AMD EPYC), summing to 21 s.", "Together these used 56 vCPU-minutes."]}}